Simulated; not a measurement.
{"formula": "Rb2LiTiBr6", "space_group": "C2/m", "property": "refractive index and optical absorption", "method": {"name": "r²SCAN+U+rVV10 by independent particles, moved to HSE06's gap, without excitons, local fields, phonons or spin–orbit coupling", "program": "dft", "known_error": "We have no test on magnets, and in our tests on 54 other crystals with direct gaps over 1.2 eV, it missed the refractive index measured below the gap by 3% on average."}, "notes": ["In a magnet one shift for all transitions is crude, and those within an ion's own shell, which colour many such crystals, are missing.", "HSE06 can hold up moments and open a false gap in a compound that is really a metal, as many with one d electron or a mixed valence are.", "The onsets share the error of HSE06's gap. In our tests on 44 magnetic insulators of 3d metals, HSE06 missed the measured gap, mostly an edge of absorption, by 0.7 eV on average, and was usually too wide.", "Coordinates of k are in the reciprocal axes of the conventional cell.", "The remaining notes are on the crystal's structure and ground state.", "In our tests on five chlorides and bromides, the gap in r²SCAN with a U was up to 1.5 eV too narrow.", "r²SCAN+U+rVV10 can choose the wrong magnetic order, or give one to a crystal that really has none.", "A U can give moments to a compound with one d electron that really has none, as it does the metal SrVO₃, and VO₂, whose ions really pair.", "With a U, an order of the d orbitals can distort a crystal far more than it really does."], "caution": "Some of these results are doubtful; see the notes after them.", "structure": {"cell": {"a": 12.777, "b": 7.374, "c": 6.306, "beta": 92.61}, "sites": [["Rb", "4i", 0.3302, 0, 0.2594], ["Li", "2a", 0, 0, 0], ["Ti", "2c", 0, 0, 0.5], ["Br", "4i", 0.1657, 0, 0.7586], ["Br", "8j", 0.082, 0.2478, 0.2703]], "relaxed_in": "r²SCAN+U+rVV10 (U = 1.4 eV on Ti)", "starting_structure": "a calculated one, made by putting other elements into a structure from the Materials Project or the Crystallography Open Database and relaxing it with the learned potential PET-OMat"}, "values": {"refractive_index_at_long_wavelengths": 1.84, "electronic_permittivity": 3.4, "refractive_index_at_589_nm": 1.9, "refractive_index_at_589_nm_by_polarisation": {"at 28° from a": 1.88, "along b": 1.9, "at 25° from c": 1.93}, "birefringence_at_long_wavelengths": 0.032, "birefringence_at_589_nm": 0.046, "abbe_number": null, "onset_of_direct_absorption_at_1_per_μm_eV": 2.67, "onset_above_band_gap_eV": 0.27, "onset_of_direct_absorption_at_10_per_μm_eV": 3.89, "direct_absorption_at_589_nm_per_μm": 0, "efficiency_of_an_ideal_solar_cell_0.5_μm_thick_by_direct_absorption_percent": 4.5}, "ground_state": {"method": "r²SCAN+U+rVV10", "program": "dft", "energy_above_hull_meV_per_atom": 0, "magnetic_order": "ferromagnetic", "kind_of_order_is_decided_in_this_method": false}, "notes_on_the_results": {"notes": ["Every transition is moved up by 0.89 eV, which makes the least direct gap 2.40 eV, as in HSE06. That is also its band gap.", "The transition across r²SCAN+U+rVV10's least direct gap, at the zone-boundary point k = (1, 0, −0.5), is forbidden or nearly so: its Kane energy 2|p|²/m is under 0.01 eV. The first transition at that point whose mean Kane energy is 1 eV or more lies 2.43 eV higher.", "Some polarisation reaches 1 per μm at 2.60 eV, but from 2.92 to 3.70 eV none does, and only at 3.77 eV do they all. The first polarisation lies at 35° from c and the last at 34° from a, 87° apart. In between, the strongest absorption falls back to 0.00 per μm, at 3.20 eV.", "Up to 9 eV, the mean ε₂, smoothed by 0.1 eV, has peaks of 0.13 at 2.8 eV, 1.2 at 4.0 eV, 1.7 at 4.6 eV and 2.6 at 5.8 eV.", "The mean index rises by 0.0629 from 656 to 486 nm, for an Abbe number of 14.4, which doesn't count, since the crystal absorbs at or near those wavelengths.", "Sunlight (AM1.5G) offers 7.5 mA/cm² above the band gap of 2.40 eV, of which a film 500 nm thick on a mirror, with no reflection at its front, absorbs 2.4. With only the radiative loss of a perfect absorber with that gap, a film's efficiency would be 4.5%.", "A weaker band lies below the main absorption, and the onset at 1 per μm may be either's.", "The remaining notes are on the crystal's structure and ground state.", "The crystal's relaxation began in space group P-3m1 with 10 atoms in the primitive cell, and didn't keep that symmetry.", "The magnetic order is undecided, since the lowest states are too close to rank with confidence.", "The gap depends on the order: in r²SCAN+U+rVV10 and on the same k-points, another state, with opposed spins and no net moment, has a gap that is 0.23 eV wider."]}, "run_times": {"this_property": ["HSE06 single point with band energies (10 atoms, 30 k-points, bands at 4 k-points, spin-polarised): 61 s on 16 vCPUs (Intel Xeon).", "r²SCAN+U+rVV10 single point with independent-particle optics (10 atoms, 144 k-points, 72-point k-mesh for the optics, 96 bands, k·p interpolation between the k-points, spin-polarised): 57 s on 16 vCPUs (Intel Xeon).", "r²SCAN+U+rVV10 single point with independent-particle optics (10 atoms, 144 k-points, 1 k-point for the optics, 25 empty bands, spin-polarised): 62 s on 16 vCPUs (Intel Xeon).", "Together these used 48 vCPU-minutes."]}}